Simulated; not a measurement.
{"title": "Diffusion of Ir through Au, by vacancies", "series": ["Guests in Au, on the host's site", "Ir in elemental metals, on the host's site"], "method": "Plane-wave PAW DFT in our DFT code, in a neutral periodic cell of the ideal crystal, of fixed size, at 0 K, with no zero-point energy or spin–orbit coupling. The learned potential PET-MAD-S 1.6 proposed starting structures, and gives none of the values. r²SCAN relaxed them with quicker settings: a 2×2×2 k-mesh, a smearing of 0.2 eV, coarser grids, larger cores for a host's late metals, and plane waves that fade out around 390 eV. r²SCAN's energies are single points at those structures, on a 6×6×6 mesh (interpolated from a coarser one) with that cutoff at 570 eV and a search for lower electronic and magnetic states, and are extrapolated from a smearing of 0.1 eV to none. PBEsol, RPBE and optB86b-vdW gave single points on the coarse mesh, with spin only where r²SCAN has moments and with those structures stretched to each one's own lattice, and take r²SCAN's correction for the mesh.", "search": "The potential found 3 forms and tried 32 paths between them. r²SCAN then made 4 relaxations, screened the saddles that could matter by single points, and made 3 climbing-image elastic bands, from bent starts. No saddle's vibrations were calculated. The search allows one vacancy, within 5.3 Å of the guest, and at most one host atom on a wrong site, so it leaves out clusters of vacancies. This is diffusion through the perfect lattice, while in a real film grain boundaries are often much faster.", "definitions": "The migration barrier is the highest saddle of the lowest path found on which the guest can travel without end, over the defect's lowest form. The pair has to travel as a whole, so the vacancy must also get round the guest, or leave it and come back. A binding energy is positive where the two attract. The activation energies are the highest saddle over the lone guest on its site, with and without the cost of making the vacancy, and hold at low temperature while few guests are paired. But where a vacancy costs less than the binding energy, most guests on these sites are paired in equilibrium, so the one with equilibrium vacancies counts from the pair, and equals the migration barrier. Clusters aren't allowed for. A guest that prefers another sort of site has to pay that difference too. A removed host atom joins the host. A relaxation volume is by how much the defect would swell a free crystal, and directions are on the conventional cell's three axes.", "known_errors": "Against measurements, the main method's activation energies were 7% off on average (0.23 eV, and at worst 32% too low, for Pt in Pt) for self-diffusion in 9 metals, and 6% off on average (0.22 eV, and at worst 17% too high, for Al in Zr) for 14 solutes in Ni, W, Ti and Zr. Differences between guests in one host were off by 0.28 eV, which is 74% of their mean size, and 10 of the 11 over 0.3 eV had the right sign. That misses our mark for the differences. The barrier wasn't checked apart from the other terms. In tests, a final mesh 1.6 times as dense moved 9 barriers by 0.01 eV on average (0.4% of their size, and 0.03 eV at most), and 21 vacancies' formation energies by 0.03 eV on average (1.4% of their size, and 0.13 eV at most). Cells of twice the size moved 14 barriers by 0.09 eV on average (3.0% of their size, and 0.39 eV at most), and 12 vacancies' formation energies by 0.07 eV on average (2.3% of their size, and 0.29 eV at most). VASP in our DFT code's place moved 7 barriers by 0.01 eV on average (0.3% of their size, and 0.02 eV at most), and 4 vacancies' formation energies by 0.01 eV on average (0.3% of their size, and 0.02 eV at most). The search can miss a lower path or form. Of 53 routes that a test searched again, twice as hard and with other potentials, 4 ended with a saddle or a resting form over 0.1 eV lower, and 2 with one that much higher, by up to 23% of the barrier. Binding energies are less sure in proportion. The denser mesh moved 7 of them by 0.03 eV on average (9% of their size, and 0.06 eV at most), and the larger cells moved 10 by 0.04 eV (10%, and 0.14 eV at most).", "host": {"name": "Au", "structure": "face-centred cubic", "space_group": "Fm-3m (225)", "r²SCAN lattice constants, Å": [4.125, 4.125, 4.125], "r²SCAN bulk modulus, GPa": 154, "supercell": "108 sites, at least 12.37 Å from their images"}, "values": {"migration barrier, eV": {"r²SCAN": 1.51, "PBEsol": 1.72, "RPBE": 1.45, "optB86b-vdW": 1.55}, "vacancy's formation energy, eV": {"r²SCAN": 0.43, "PBEsol": 0.66, "RPBE": 0.29, "optB86b-vdW": 0.61}, "activation energy with equilibrium vacancies, eV": {"r²SCAN": 1.91, "PBEsol": 2.37, "RPBE": 1.7, "optB86b-vdW": 2.14}, "binding energy of the lowest pair, eV": {"r²SCAN": 0.04, "PBEsol": 0.01, "RPBE": 0.03, "optB86b-vdW": 0.02}, "activation energy at a fixed concentration of vacancies, eV": {"r²SCAN": 1.48, "PBEsol": 1.71, "RPBE": 1.42, "optB86b-vdW": 1.53}, "r²SCAN binding energy of a pair 5.05 Å apart, eV": -0.01, "the path's highest hop that moves the guest": {"in which": "the guest moves 3.05 Å", "its top over the lowest pair, eV": {"r²SCAN": 1.51, "PBEsol": 1.72, "RPBE": 1.45, "optB86b-vdW": 1.55}}, "directions": "That barrier is for travel in all three dimensions.", "agreement": "r²SCAN, PBEsol, RPBE and optB86b-vdW put the migration barrier from 1.45 to 1.72 eV, a spread of 18% of r²SCAN's value."}, "rates": {"about": "Each is log₁₀ of a rate in s⁻¹, as ν exp(−E/kT) with that functional's energy. ν is 1.8 THz, the frequency in a sine-shaped well of the limiting hop's r²SCAN height, length and mass. That leaves out the entropy and the number of equivalent hops, which can add two or more decades, and an error of 0.1 eV is 0.75 decades at 400 °C.", "one pair's passages over the highest saddle": {"100 °C": {"r²SCAN": -8.2, "PBEsol": -11.0, "RPBE": -7.3, "optB86b-vdW": -8.7}, "400 °C": {"r²SCAN": 0.9, "PBEsol": -0.6, "RPBE": 1.4, "optB86b-vdW": 0.6}, "800 °C": {"r²SCAN": 5.1, "PBEsol": 4.2, "RPBE": 5.5, "optB86b-vdW": 5.0}}, "one guest atom's, with equilibrium vacancies": {"100 °C": {"r²SCAN": -13.5, "PBEsol": -19.8, "RPBE": -10.7, "optB86b-vdW": -16.7}, "400 °C": {"r²SCAN": -2.0, "PBEsol": -5.5, "RPBE": -0.5, "optB86b-vdW": -3.8}, "800 °C": {"r²SCAN": 3.3, "PBEsol": 1.1, "RPBE": 4.3, "optB86b-vdW": 2.2}}}, "the lowest form, in r²SCAN": {"form": "The guest is on a site of Au, 0.03 Å from its centre. Empty site: Au (4.1 Å from the guest).", "guest's nearest atoms' distances, Å": {"Au": [2.86, 2.86, 2.86, 2.86, 2.87, 2.87, 2.87, 2.87, 2.89, 2.89, 2.89, 2.89]}, "guest's Bader charge, e": 0.01, "guest's Bader volume, Å³": 17.2, "guest's moment, μB": 0.0, "relaxation volume, Å³": -10.1, "atoms around the guest (x y z from it, Å)": "Au 2.00 -2.04 0.00; Au 0.00 -2.05 2.00; Au 0.00 -2.04 -2.00; Au -2.00 -2.04 0.00; Au -2.03 0.01 2.03; Au 2.03 0.01 2.03; Au -2.03 0.01 -2.03; Au 2.03 0.01 -2.03; Au 0.00 2.06 2.03; Au 0.00 2.06 -2.03; Au -2.03 2.06 0.00; Au 2.03 2.06 0.00"}, "the highest saddle, in r²SCAN": {"on a hop in which": "the guest moves 3.05 Å", "guest's nearest atoms' distances, Å": {"Au": [2.67, 2.67, 2.67, 2.67, 2.93, 2.93, 2.93, 2.94]}, "guest's Bader charge, e": 0.04, "guest's Bader volume, Å³": 20.4, "guest's moment, μB": 0.0, "relaxation volume, Å³": -5.7, "atoms around the guest (x y z from it, Å)": "Au -1.02 1.02 -2.24; Au 1.02 -1.03 2.24; Au -1.03 1.02 2.24; Au 1.02 -1.03 -2.24; Au -0.81 2.81 0.00; Au -2.82 0.80 0.00; Au 2.82 -0.81 0.00; Au 0.81 -2.82 0.00"}, "path": {"about": "Energies here are r²SCAN's with the quicker settings, over form A, which is the lowest with the final ones. These hops can be repeated without end, and each round advances the guest by 2.06 Å along [0 0 1] on average.", "forms": {"A": {"energy, eV": 0.0, "form": "The guest is on a site of Au, 0.03 Å from its centre. Empty site: Au (4.1 Å from the guest)."}, "B": {"energy, eV": 0.16, "form": "The guest is on a site of Au, 0.07 Å from its centre. Empty site: Au (3.0 Å from the guest)."}}, "hops": [{"from": "A", "to": "B", "in which": "an atom of Au moves 2.85 Å", "top, eV": 0.64}, {"from": "B", "to": "B", "in which": "the guest moves 3.05 Å", "top, eV": 1.37}, {"from": "B", "to": "A", "in which": "an atom of Au moves 2.85 Å", "top, eV": 0.64}]}, "run_times": ["r²SCAN relaxation of the perfect supercell, in our DFT code (108 atoms): 112 s on 16 vCPUs (AMD EPYC).", "r²SCAN single points at the full cutoff, on the fine mesh with a search for lower electronic states, and on the coarse mesh, in our DFT code, 6 runs (107 to 108 atoms): 46 to 102 s each on one H100.", "single points in PBEsol, RPBE, optB86b-vdW, in our DFT code, 4 runs (107 to 108 atoms): 11 to 26 s each on one H100.", "relaxations of a reference crystal or molecule in each functional, in our DFT code, 4 runs (1 atoms): 8 to 31 s each on 8 vCPUs (AMD EPYC, Intel Xeon).", "a search for forms and paths with the learned potential PET-MAD-S 1.6, which only proposes structures (107 atoms): 852 s on 8 vCPUs (AMD EPYC).", "a stretch of the search for the lowest path, which is many r²SCAN relaxations and elastic bands, in our DFT code (107 atoms): 101 s on one H100.", "a search for single sites' forms with the learned potential PET-MAD-S 1.6, which only proposes structures, 2 runs (107 to 108 atoms): 83 to 205 s each on 4 vCPUs (AMD EPYC, Intel Xeon).", "r²SCAN relaxations of one site, in our DFT code, 2 runs (107 to 108 atoms): 84 to 367 s each on 8 vCPUs (AMD EPYC, AMD EPYC 9755)."]}